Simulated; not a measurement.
{"formula": "Lu2WO6", "space_group": "P2/c", "property": "point defect", "of": {"defect": "Lu on W's site"}, "method": {"name": "r²SCAN supercell at one k-point, searched from several starting structures in PBEsol, corrected for its size, and set against HSE06's band edges", "program": "VASP 6.6.1, with our DFT code for the band edges and the permittivity, and pydefect 0.10.1 for the correction"}, "notes": ["Charges from +3 to −3 were calculated, in a supercell of 72 atoms whose images lie 9.2 Å apart. There, at one mean-value k-point, away from Γ, VASP relaxed 26 defect structures with PBEsol, and then, with r²SCAN, the best at each charge that the defect held. A relaxation stops, often at its first step in the second functional, once it is predicted to gain under 4 meV more in the first or 8 meV in the second, and that gain is counted. One that runs out of steps may have up to 50 meV left. The size correction (after Kumagai and Oba) uses a static permittivity of 16 to 29 by axis.", "The band edges are HSE06's, by our DFT code, 4.7 eV apart. Aligned by the mean electrostatic potential, HSE06's valence-band top lies 0.84 eV below r²SCAN's, and its conduction-band bottom 0.44 eV above r²SCAN's, whose gap is 3.43 eV with the supercell's settings. These values leave out spin–orbit coupling, which narrows the ground state's gap by 0.16 eV. Unless it is said below, a deep level stays put while those edges move, so its depth changes by that edge's shift.", "This Lu has no valence electron left to give once the defect's charge is −3, so at +1 the further holes are on the host's atoms. Only the nearest neighbours are listed, so longer bonds may be left out.", "The remaining notes are on the crystal's structure and ground state.", "In a wide-gap oxide of Ti, V, Nb, Ta, Mo or W, the gap in r²SCAN is typically 0 to 15% below the measured edge of absorption, by our tests.", "With spin–orbit coupling a gap in r²SCAN is usually too narrow, so it needn't be nearer the real one than the gap without."], "caution": "Some of these results are doubtful; see the notes after them.", "structure": {"cell": {"a": 7.536, "b": 5.258, "c": 11.195, "beta": 104.74}, "sites": [["Lu", "2e", 0, 0.1833, 0.25], ["Lu", "2f", 0.5, 0.2395, 0.25], ["Lu", "4g", 0.2963, 0.3167, 0.9213], ["W", "4g", 0.2213, 0.2438, 0.6132], ["O", "4g", 0.012, 0.142, 0.8863], ["O", "4g", 0.1326, 0.3466, 0.4499], ["O", "4g", 0.2105, 0.4827, 0.2291], ["O", "4g", 0.2894, 0.036, 0.7744], ["O", "4g", 0.3476, 0.0332, 0.0696], ["O", "4g", 0.4396, 0.4588, 0.604]], "relaxed_in": "r²SCAN", "starting_structure": "a measured one from the Crystallography Open Database"}, "values": {"stable_charges": null, "transition_levels": null}, "ground_state": {"method": "r²SCAN", "program": "our DFT code", "energy_above_hull_meV_per_atom": 0, "magnetic_order": "none"}, "notes_on_the_results": {"notes": ["The defect's levels aren't settled, since r²SCAN puts Lu's 4f levels so high that they make much of the valence-band top, and would take a hole that belongs elsewhere.", "What follows is what came out all the same, and none of it is settled. As the Fermi level rises through the gap, the defect's charge goes from +1 to 0, then −2, then −3. (+1/0) lies 0.72 eV above the valence-band top and 3.99 eV below the conduction-band bottom. (0/−2) isn't settled: it comes out 1.40 eV above the valence-band top and 3.31 eV below the conduction-band bottom, but would move towards the trapped hole's level by as much as that one is too deep, divided by its change of charge. The crossing (0/−3) doesn't depend on that, and lies 1.58 eV above the valence-band top. (−2/−3) lies 1.94 eV above the valence-band top and 2.77 eV below the conduction-band bottom: its hole traps itself on a single O (one with 3 Lu neighbours). That comes from the closed shell's own orbital, counted from the band edge, which avoids the self-interaction that spreads such a carrier. This level moves with that edge, so HSE06's shift is no part of its depth.", "At a charge of −3, it has 6 O at 2.09 to 2.32 Å, where W had 6 O at 1.84 to 2.06 Å. At a charge of 0, with one unpaired electron and 49% of the atoms' spin on one O, it has 6 O at 2.09 to 2.24 Å, where W had 6 O at 1.84 to 2.06 Å, and one O atom has moved 1.5 Å off its site, and two O have formed a bond of 1.40 Å. At a charge of +1, it has 6 O at 2.08 to 2.22 Å, where W had 6 O at 1.84 to 2.06 Å, and one O atom has moved 1.4 Å off its site, and two O have formed a bond of 1.43 Å. At a charge of −2 the defect has the trapped hole. 63% of its orbital is on one O, with 12% on one Lu nearby. The O's 3 bonds to Lu, of 2.09 Å, lengthen by between 0.05 and 0.14 Å.", "Formation energy, not settled: 2.73 eV with the Fermi level in mid-gap (4.33 eV at the valence-band top and −4.34 eV at the conduction-band bottom), under the conditions of growth that favour the defect most, with chemical potentials, counted from the elements at 0 K, of −8.05 eV for Lu and −6.85 eV for W, in equilibrium with O₂ gas at 1000 K and 1 bar and solid Lu₆WO₁₂ from the Materials Project. Under the conditions that favour it least, it costs 4.12 eV more. Where the energy is below zero, the defect would form until it had moved the Fermi level.", "At a charge of −2 the defect can capture an electron from the conduction-band bottom, which frees 2.77 eV. Its luminescence isn't settled, since its levels aren't, so these numbers are only for information. The atoms then move, by 2.6 amu^½ Å in mass-weighted distance, and give 0.85 eV to phonons, so the emission peaks at 1.92 eV. Of that relaxation, 0.30 eV is the correction for the cell's size, mostly for the ions' polarisation beyond it. The motion and its forces are only those within the cell. By the forces that set off that motion, the phonons' mean energy is 49 meV, and so the Huang–Rhys factor is 17. That makes the band 0.48 eV wide at half its height in the cold, and 0.56 eV at 300 K. The two states' parabolas cross 1.1 eV up, which is the classical barrier to capture without light. Any error in HSE06's gap passes into these energies.", "The remaining notes are on the crystal's structure and ground state.", "Learned potentials relaxed some other structures of this formula and put them higher, and DFT didn't calculate them, so one may still be lower.", "The ground state's band edges weren't searched for again with spin–orbit coupling, so its gap with that may be too wide."], "on_the_method": {"known_error": "This sort of defect wasn't checked systematically, but donors' levels deeper than 0.1 eV were 0.4 eV from measured ones on average, and anion vacancies' 0.6 eV; formation energies were 0.5 eV off for Schottky and Frenkel pairs, nearly all in halides, and a like calculation of neutral oxygen vacancies was 0.8 eV off."}}, "run_times": {"this_property": ["Our DFT code, r²SCAN single point (36 atoms, 24 k-points): 49 s on 4 vCPUs (Intel Xeon Platinum 8488C).", "Our DFT code, HSE06 single point with band energies (36 atoms, 12 k-points, bands at 3 k-points): 3.9 min on 16 vCPUs (AMD EPYC).", "Our DFT code, r²SCAN single point with band energies (36 atoms, 50 k-points, bands at 4 k-points): 32 s on 4 vCPUs (Intel Xeon 6975P-C).", "Our DFT code, r²SCAN DFPT Γ-point phonons, permittivity and Born charges with their ground state (36 atoms, 24 k-points, further k-points of its own for the field's response): 1.8 min on 16 vCPUs (AMD EPYC).", "pydefect, finite-size charge corrections, 32 runs: 2 to 7 s each on 4 vCPUs (AMD EPYC), summing to 1.7 min.", "Its runs, timed or not, include those on the perfect crystal, and any on an element, but not those behind its hull of competing phases."]}}